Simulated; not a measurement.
{"title": "Infrared bands before and after a step. SiCl₂(g) + Cl* → SiCl₃*, at a surface Si atom on Cl-covered Si(001)-2×1", "sort": "insertion in a surface bond", "process": "epitaxy on Si from the vapour, or its doping, pretreatment or contamination", "equation": "SiCl₂(g) + Cl* → SiCl₃*", "surface": "Cl-covered Si(001)-2×1: rows of dimers, eight to a cell. Each dangling bond bears Cl. The site is a surface Si atom. In the equation, * marks a group on the surface.", "molecules": ["dichlorosilylene"], "series": [{"series": "insertion in a surface bond, as the reaction changes (crystal: Si; face: (001)-2×1; cover of the other sites: Cl; at a surface Si atom)", "what_changes": "the reaction", "here": "SiCl₂(g) + Cl* → SiCl₃*"}, {"series": "insertion in a surface bond, as the crystal changes (reaction: SiCl₂(g) + Cl* → SiCl₃*; face: (001)-2×1; cover of the other sites: Cl)", "what_changes": "the crystal", "here": "Si, at a surface Si atom"}, {"series": "insertion in a surface bond, as the crystal changes (reaction: SiCl₂(g) + Cl* → SiCl₃*; face: (001)-2×1; cover of the other sites: Cl; strain: that of growth on Si; at a surface Si atom)", "what_changes": "the crystal", "here": "Si"}, {"series": "insertion in a surface bond, as the face changes (reaction: SiCl₂(g) + Cl* → SiCl₃*; crystal: Si; cover of the other sites: Cl)", "what_changes": "the face", "here": "(001)-2×1, at a surface Si atom"}, {"series": "insertion in a surface bond, as the site's atoms change (reaction: SiCl₂(g) + Cl* → SiCl₃*; crystal: Si; face: (001)-2×1; cover of the other sites: Cl)", "what_changes": "the site's atoms", "here": "at a surface Si atom"}, {"series": "insertion in a surface bond, as the strain changes (reaction: SiCl₂(g) + Cl* → SiCl₃*; crystal: Si; face: (001)-2×1; cover of the other sites: Cl; at a surface Si atom)", "what_changes": "the strain", "here": "none"}, {"series": "insertion in a surface bond, as a guest atom changes (reaction: SiCl₂(g) + Cl* → SiCl₃*; crystal: Si; face: (001)-2×1; cover of the other sites: Cl; at a surface Si atom)", "what_changes": "a guest atom", "here": "none"}], "method": {"structures": "The slab has 7 atomic layers, and was built at the bulk's r²SCAN+rVV10 lattice constants. Its lowest two layers are held, as is the underside's ending of H. The top's reconstruction and cover were chosen, and weren't tested against others. A learned potential (or in a few steps a rule) proposed the step's product, and r²SCAN+rVV10 in our DFT code relaxed it and the surface before the step. Lower forms may exist. The periodic cell is 15.37 by 15.37 Å at 90°, with about 10 Å of vacuum along z. For this record each method relaxed all but the 64 held atoms again, in that same cell, by our quasi-Newton optimiser on VASP's forces, to 0.015 eV/Å unless a doubt says otherwise.", "dft": "Plane-wave PAW DFT in VASP 6.6.1, with a cutoff of 520 eV, the single k-point (0.25, 0.25), Gaussian smearing of 0.02 eV, a dipole correction, and no spin unless a note says so. A value is r²SCAN+rVV10's unless it names another method.", "vibrations": "Each method's force constants are from central differences of its forces, at ±0.03 Å, or ±0.015 Å for an H on C, N, O, F or another H. Only the atoms whose positions are listed move: the added and the reacting groups, some other groups whose bond to H the step stretches, shortens or turns, and some of the atoms that hold them. The others are held in place, and atoms that a translation of the slab relates share their constants.", "bands": "A band gathers nearby modes with one assignment, and gives their summed intensity and their mean wavenumber, weighted by the intensities of r²SCAN+rVV10's modes. Another method's modes, and those with every moving H replaced by D, are matched by overlap, and left out where that is poor. Modes under 300 cm⁻¹ aren't given, nor the slab's own, nor most that are dark because like groups move out of phase. A band's coupling is the kinetic energy that the held neighbours would have as free masses, as a share of its own. It's stated from 4%, where the band is less sure, and the band is left out from 8%, or from 30% for a ligand's own motion. Some that are given still lie among the slab's own phonons, and would mix with them.", "assignments": "Our code makes the assignments, by each bond's share of the potential energy and the bends' kinetic energies. Shares are rough for bends, and for bonds in a ring or a bridge, so a name with a share under half is unsure too. “On” lists a group's bonded neighbours, and a dash says nothing of a bond's order. Symmetric and antisymmetric compare a bridge's bonds to like atoms, and otherwise the like bonds of the atom that is named first. A force constant is the Cartesian one between the bond's two atoms, along the bond, and not a valence one.", "intensities": "An intensity is the usual double-harmonic one, per mole of cells, for only the named directions of the field. The normal one is from the slope of the whole cell's dipole, so it includes the slab's screening, and is that for a field in the vacuum. That slope is found from the forces in fields of ±0.1 V/Å. The in-plane one sums both directions, from PBEsol's Born charges by perturbation theory, with no dipole correction. These are rough on so few k-points, and what their sum misses zero by is taken off the slab's own heavy atoms. "}, "known_errors": ["Against 31 measured bands of groups on semiconductors, r²SCAN+rVV10's wavenumbers (with anharmonicity for stretches of H, and otherwise harmonic) are a median 0.6% off, or 12 cm⁻¹, with 12 too high. 30 are within 6%, and the worst is 7% off. Of 23 differences of 20 cm⁻¹ or more between like bands, 23 have the right sign, and their median error is 30%. That passed our marks, which were a median of 2.5%, nine in ten within 6%, four signs in five, and differences to 50%.", "Intensities weren't checked on surfaces. In 21 measured bands of 8 small gases, r²SCAN+rVV10's are a median 18% off, and lie between 0.7 and 1.6 times the measured ones, which are themselves unsure by 10 to 20%.", "On 10 structures, letting one more shell of atoms move moved the bands above 1200 cm⁻¹ by a median of under 0.1% (at most 0.9%), and moved or split the lower ones by a median 0.7% (at most 7.4%). The former's intensities of over 10 km/mol changed by a median of under 1% (at most 87%).", "On 10 structures, a cutoff of 800 eV with finer grids (or on a metal a finer k-mesh and semicore shells) moved the bands above 1200 cm⁻¹ by a median 0.4% (at most 0.9%), and moved or split the lower ones by a median 0.2% (at most 2.1%). The former's intensities of over 10 km/mol changed by a median 3% (at most 25%).", "Wavenumbers are unscaled, and are for this one structure at rest, with its periodic images moving in phase. Overtones, Fermi resonances, line widths, temperature, other conformers and sites, and coupling to groups that are held are all left out."], "before_the_step": {"moving_atoms": "SiCl", "modes_given": "1 of 6", "bands": [{"assignment": "Si–Cl stretch of Cl on Si", "at": "Cl159", "modes": 1, "harmonic_per_cm": {"r²SCAN+rVV10": 549, "rev-vdW-DF2": 528, "PBEsol": 540}, "normal_intensity_km_per_mol": {"r²SCAN+rVV10": 13, "rev-vdW-DF2": 11, "PBEsol": 11}, "in_plane_intensity_km_per_mol": {"PBEsol": 16}, "bond_Å": {"r²SCAN+rVV10": 2.057, "rev-vdW-DF2": 2.074, "PBEsol": 2.062}, "force_constant_eV_per_Å2": 14.9}], "agreement": "rev-vdW-DF2's wavenumbers lie a mean 3.8% below r²SCAN+rVV10's. PBEsol's wavenumbers lie a mean 1.6% below r²SCAN+rVV10's.", "positions_Å": "Si11 8.40 7.69 13.73; Cl159 7.70 7.69 15.66"}, "after_the_step": {"moving_atoms": "Si₂Cl₃", "modes_given": "4 of 15", "bands": [{"assignment": "antisymmetric Si–Cl stretch of Cl on Si", "at": "Cl159 Cl162 Cl163", "modes": 2, "harmonic_per_cm": {"r²SCAN+rVV10": 588, "rev-vdW-DF2": 567, "PBEsol": 579}, "range_per_cm": [578, 593], "by_field_per_cm": {"normal": 579, "in_plane": 590}, "normal_intensity_km_per_mol": {"r²SCAN+rVV10": 32, "rev-vdW-DF2": 31, "PBEsol": 29}, "in_plane_intensity_km_per_mol": {"PBEsol": 220}, "bond_Å": {"r²SCAN+rVV10": 2.032, "rev-vdW-DF2": 2.048, "PBEsol": 2.039}, "force_constant_eV_per_Å2": 15.6}, {"assignment": "Si–Cl stretch of Cl on Si", "at": "Cl159", "share_percent": 57, "mixed_with": "Si–Si stretch of Si on three Cl and Si (30%)", "modes": 1, "harmonic_per_cm": {"r²SCAN+rVV10": 535, "rev-vdW-DF2": 516, "PBEsol": 523}, "normal_intensity_km_per_mol": {"r²SCAN+rVV10": 5.2, "rev-vdW-DF2": 2.9, "PBEsol": 5.4}, "in_plane_intensity_km_per_mol": {"PBEsol": 150}, "bond_Å": {"r²SCAN+rVV10": 2.045, "rev-vdW-DF2": 2.063, "PBEsol": 2.051}, "force_constant_eV_per_Å2": 14.4}, {"assignment": "symmetric Si–Cl stretch of Cl on Si", "at": "Cl159 Cl162 Cl163", "share_percent": 48, "mixed_with": "Si–Si stretch of Si on three Cl and Si (28%); motion of the slab's own bonds (24%)", "coupling_percent": 7, "modes": 1, "harmonic_per_cm": {"r²SCAN+rVV10": 397, "rev-vdW-DF2": 381, "PBEsol": 384}, "normal_intensity_km_per_mol": {"r²SCAN+rVV10": 2.7, "rev-vdW-DF2": 3.0, "PBEsol": 2.5}, "in_plane_intensity_km_per_mol": {"PBEsol": 3.3}, "bond_Å": {"r²SCAN+rVV10": 2.035, "rev-vdW-DF2": 2.052, "PBEsol": 2.042}, "force_constant_eV_per_Å2": 15.3}], "agreement": "rev-vdW-DF2's wavenumbers lie a mean 3.7% below r²SCAN+rVV10's, and it agrees on the order of 3 of 3 pairs of bands 20 to 200 cm⁻¹ apart. PBEsol's wavenumbers lie a mean 2.3% below r²SCAN+rVV10's, and it agrees on the order of 3 of 3 pairs of bands 20 to 200 cm⁻¹ apart.", "positions_Å": "Si11 8.44 7.70 13.80; Cl159 5.99 6.02 15.60; Si161 7.52 7.34 15.93; Cl162 6.71 8.93 16.90; Cl163 8.87 6.47 17.18"}, "run_times": ["r²SCAN+rVV10 relaxation in VASP, after a rough warm-up in PBEsol, 2 runs (160 to 163 atoms): 786 to 905 s each on 32 vCPUs (AMD EPYC).", "r²SCAN+rVV10 force constants and dipole derivatives by finite differences in VASP, after a rough warm-up in PBEsol, 3 runs (160 to 163 atoms): 2,816 to 11,852 s each on 32 vCPUs (AMD EPYC).", "r²SCAN+rVV10 forces in two fields along the normal in VASP, after a rough warm-up in PBEsol, 2 runs (160 to 163 atoms): 907 to 1,616 s each on 32 vCPUs (AMD EPYC).", "rev-vdW-DF2 relaxation in VASP, after a rough warm-up in PBEsol, 2 runs (160 to 163 atoms): 1,206 to 1,613 s each on 16 vCPUs (AMD EPYC, Intel Xeon).", "rev-vdW-DF2 force constants and dipole derivatives by finite differences in VASP, after a rough warm-up in PBEsol, 2 runs (160 to 163 atoms): 5,216 to 15,539 s each on 16 vCPUs (AMD EPYC).", "rev-vdW-DF2 forces in two fields along the normal in VASP, after a rough warm-up in PBEsol, 2 runs (160 to 163 atoms): 1,478 to 1,701 s each on 16 vCPUs (AMD EPYC).", "PBEsol relaxation in VASP, after a rough warm-up in PBEsol, 2 runs (160 to 163 atoms): 555 to 569 s each on 16 vCPUs (AMD EPYC).", "PBEsol force constants and dipole derivatives by finite differences in VASP, after a rough warm-up in PBEsol, 2 runs (160 to 163 atoms): 3,399 to 6,713 s each on 16 vCPUs (AMD EPYC).", "PBEsol Born charges by perturbation theory in VASP, after a rough warm-up in PBEsol, 2 runs (160 to 163 atoms): 3,314 to 4,121 s each on 16 vCPUs (AMD EPYC).", "PBEsol forces in two fields along the normal in VASP, after a rough warm-up in PBEsol, 2 runs (160 to 163 atoms): 799 to 891 s each on 16 vCPUs (AMD EPYC)."]}